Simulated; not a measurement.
{"formula": "Hf3Al4C6", "space_group": "R-3m", "property": "plasma frequency and Fermi velocity", "method": {"name": "r²SCAN", "program": "The DFT code and BoltzTraP2 26.3.1", "known_error": "In our tests on 28 metals, its plasma frequencies missed the measured ones by 13% in the median and were mostly too high, most of all in the magnets Fe and FeSn, at 1.7 and 2.6 times the measured."}, "notes": ["BoltzTraP2 interpolated the bands from 368 irreducible k-points. The sums over the Fermi surface are at 300 K, without spin–orbit coupling. The plasma frequency is Drude's, unscreened. All electrons are taken to have one mean free path λ, which isn't calculated. Correlations that make electrons heavier are left out."], "values": {"plasma_frequency_eV": 2.64, "rms_fermi_velocity_1e5_m_per_s": 4.79, "resistivity_times_mean_free_path_1e-16_ohm_m2": 38.6, "lowest_plasma_frequency_eV": 0.76, "highest_plasma_frequency_eV": 3.18, "resistivity_times_mean_free_path_along_best_axis_1e-16_ohm_m2": 26.9, "resistivity_times_mean_free_path_along_worst_axis_1e-16_ohm_m2": 296}, "structure": {"cell": {"a": 3.312, "c": 48.865}, "sites": [["Hf", "3a", 0, 0, 0], ["Hf", "6c", 0, 0, 0.3879], ["Al", "6c", 0, 0, 0.1478], ["Al", "6c", 0, 0, 0.2319], ["C", "6c", 0, 0, 0.0827], ["C", "6c", 0, 0, 0.1923], ["C", "6c", 0, 0, 0.3059]], "relaxed_in": "r²SCAN", "starting_structure": "a calculated one from the Materials Project"}, "ground_state": {"method": "r²SCAN", "program": "dft", "energy_above_hull_meV_per_atom": 20, "magnetic_order": "none"}, "notes_on_the_results": {"notes": ["The plasma frequency is 3.18 eV in the ab plane and 0.76 along c, with a root mean square of 2.64. On their own k-mesh, these sums have 0.14 states per eV and atom at the Fermi level.", "The resistivity times λ is 26.9 × 10⁻¹⁶ Ω m² in the ab plane and 296 along c, with a harmonic mean of 38.6."]}, "run_times": {"this_property": ["r²SCAN single point with band energies (13 atoms, 361 k-points, bands at 52 k-points): 15 s on 4 vCPUs (AMD EPYC).", "r²SCAN single point with band energies, 4 runs (13 atoms, 361 k-points): from 9 s (bands at 165 k-points) to 17 s (bands at 368 k-points) on 16 vCPUs (AMD EPYC), summing to 53 s.", "BoltzTraP2, band interpolation and Boltzmann transport, 3 runs (13 atoms, 6 bands): from 6 s (165 irreducible k-points) to 7 s (368 irreducible k-points) on 4 vCPUs, summing to 20 s.", "Together these used 16 vCPU-minutes."]}}